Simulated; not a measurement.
{"formula": "Zn2Sn2AsP3", "space_group": "C2", "property": "self-trapping of a carrier as a small polaron", "of": {"carrier": "hole"}, "method": {"name": "r²SCAN supercell at one k-point, searched from several distortions in PBEsol, with the carrier's self-interaction avoided by taking its energy from an orbital of the distorted, neutral cell and its forces from a run with a twentieth of it", "program": "VASP 6.6.1, with our DFT code for the permittivities", "known_error": "In 34 cases in oxides and halides, of which only three were free holes, it agreed with measurement on whether a carrier traps itself."}, "notes": ["A starting distortion around a single atom was calculated for P and As, and for no other element. The valence-band top is mixed with Zn's 3d levels, which r²SCAN puts too high. That favours a free hole, so a hole that would trap itself may have been missed.", "Only a few of the crystal's bonds and sites were distorted, so a trap elsewhere isn't ruled out.", "The values leave out spin–orbit coupling."], "structure": {"cell": {"a": 12.781, "b": 5.695, "c": 5.71, "beta": 116.55}, "sites": [["Zn", "4c", 0.1293, 0, 0.8695], ["Sn", "4c", 0.1256, 0.512, 0.379], ["As", "2a", 0, 0.229, 0], ["P", "2b", 0, 0.7797, 0.5], ["P", "4c", 0.2501, 0.2582, 0.7693]], "relaxed_in": "r²SCAN", "starting_structure": "a calculated one from the Open Quantum Materials Database"}, "values": {"trapping_energy_eV": 0.0}, "ground_state": {"method": "r²SCAN", "program": "our DFT code", "energy_above_hull_meV_per_atom": 3, "magnetic_order": "none"}, "notes_on_the_results": {"notes": ["The supercell has 48 atoms, and its images lie 10.7 Å apart. In that cell, at one mean-value k-point, away from Γ, VASP relaxed three starting distortions with PBEsol, in which none bound the hole, and then the likeliest of them with r²SCAN. In r²SCAN, at that k-point, the undistorted cell's highest filled orbital is 55% on P, 18% on Zn, 15% on As and 12% on Sn, counting only what lies within spheres about the atoms.", "No self-trapped hole was found. From the likeliest starting structure it spread too far to count as localised in both functionals, even when the forces that it exerts on the atoms were artificially increased. So the trapping energy is given as 0. A large polaron, wider than the cell, isn't ruled out.", "The remaining notes are on the crystal's structure and ground state.", "At its size, the gap in r²SCAN is typically 20 to 40% too narrow, by our tests, and can be under half the real one."]}, "run_times": {"this_property": ["Our DFT code, r²SCAN single point (8 atoms, 48 k-points): 13 s on 4 vCPUs (Intel Xeon Platinum 8488C).", "Our DFT code, r²SCAN DFPT Γ-point phonons, permittivity and Born charges with their ground state (8 atoms, 128 k-points, 9×9×9 k-mesh for the density and further k-points of its own for the field's response): 2.2 min on 16 vCPUs (AMD EPYC)."]}}